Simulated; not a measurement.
{"formula": "Cu3CoSe4", "space_group": "P-43m", "property": "magnetic ground state among collinear orders", "method": {"name": "r²SCAN", "program": "dft", "known_error": "On metals of V to Ni other than oxides and halides in our tests, it told rightly whether a magnet has a net moment or is an antiferromagnet in 82 of 96, made strong magnets' net moments 14% too large on average, and gave moments to 13 of 22 that have no magnetic order. Its competing phases and elements may have used any of our builds. Put on one zero, their energies agreed within 0.13 meV per atom in nine of ten, but about one magnetic run in fifty ended in another state."}, "notes": ["The moments are spins alone, and a site's is that within a sphere whose radius is about 0.4 of its atom's shortest bond.", "Plain r²SCAN's moments in the antiferromagnetic metals that we tested were about right where the measured ones are large, but 1 to 2 μB too high where those are about 2 μB or less. Plain r²SCAN also gives moments, small or large, to many metals that have no magnetic order.", "Without a U, r²SCAN can turn an insulating sulfide or selenide with moments into a metal, as r²SCAN did GaV₄S₈ in our tests, though most such metals had no gap in HSE06 either."], "caution": "Some of these results are doubtful; see the notes after them.", "values": {"magnetic_order": "antiferromagnetic", "kind_of_order_is_decided_in_this_method": true, "net_moment_μB_per_formula_unit": 0.0, "site_moments_μB": {"Cu": [0.13, -0.13, 0.0], "Co": [2.25, -2.25], "Se": [0.13, -0.13]}, "list_of_orders": [{"order": "the ground state's order (spins opposed in 1/3 of the Co–Co pairs at 5.51 Å)", "energy_meV_per_magnetic_atom": -15.6}, {"order": "parallel spins", "energy_meV_per_magnetic_atom": 0}, {"order": "spins opposed in 2/3 of the Co–Co pairs at 5.51 Å", "energy_meV_per_magnetic_atom": 15.7}, {"order": "spins opposed in all of the Co–Co pairs at 5.51 Å", "energy_meV_per_magnetic_atom": 28}]}, "structure": {"cell": {"a": 5.477}, "sites": [["Cu", "3c", 0, 0.5, 0.5], ["Co", "1b", 0.5, 0.5, 0.5], ["Se", "4e", 0.2484, 0.2484, 0.2484]], "relaxed_in": "r²SCAN", "starting_structure": "a calculated one from the Alexandria database"}, "ground_state": {"method": "r²SCAN", "program": "dft", "energy_above_hull_meV_per_atom": 59}, "notes_on_the_results": {"notes": ["By their coarse meshes of k-points, the list's energies can be several meV off.", "Spins are opposed in 1/3 of the Co–Co pairs at 5.48 Å and in 2/3 at 7.75 Å. The spins form alternating (100) layers, 5.5 Å apart.", "This is the lowest state found from nine collinear starts. The list's distances and energies, per Co, are from rougher runs with fewer k-points, on the structure relaxed from parallel spins. With the two compared states relaxed and with the full k-points, this state lies 43 meV per Co below parallel spins. The list leaves out the state without moments, which lies at +453.", "The Co ions lie on a symmetry axis and, by a rough count from the net moment, may have their d level partly filled. Uniform strains that split it led to no clearly lower state, but no run started from a Jahn–Teller distortion that alternates from ion to ion. So r²SCAN could have missed a gap that needs such a distortion, or an order of the orbitals or charges.", "In its magnetic order, a distortion strains the crystal by up to 2.3%, which is averaged out in the structure that is given."]}}